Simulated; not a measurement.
{"formula": "Mg2Au2Al", "space_group": "P4/mbm", "property": "optical response and colour of a metal", "method": {"name": "r²SCAN", "program": "dft", "known_error": "In our tests on 21 metals, its reflectance near 633 nm missed the measured one by 4 percentage points in the median, but by 19 to 28 in copper, TiN and AuAl₂, and in an earlier test by 38 in VN."}, "notes": ["The spectrum is that of independent particles, without local fields or spin–orbit coupling. The free electrons' damping isn't calculated, but taken as 0.1 eV. The transitions between bands are smeared by 0.1 eV, and their lifetimes, which would smooth peaks and dips, are left out.", "A reflectance is a flat surface's at normal incidence, and the colour is that of its mirror reflection in daylight. They and ε are means over polarisations. The film is free-standing and has that mean ε, and the sunlight is AM1.5G. The sphere is far smaller than the wavelength, and a value for a range is a mean over photon energy.", "r²SCAN puts the filled d bands of Au too high, so any transitions from them begin too low, in a true metal by some tenths of an eV.", "The lowest plasmon is taken as the first energy at which ε₁ rises through zero with an ε₂ under 2, or under 5 if that zero is sharp. The strongest peak of energy loss can lie far higher. Over 8 eV ε₁ often grazes zero, so the plasmon can be many eV wide, and another zero could have counted. Its energy hasn't been tested against measurement."], "structure": {"cell": {"a": 6.92, "c": 3.878}, "sites": [["Mg", "4g", 0.1576, 0.6576, 0], ["Au", "4h", 0.3516, 0.8516, 0.5], ["Al", "2b", 0, 0, 0.5]], "relaxed_in": "r²SCAN", "starting_structure": "a calculated one from the Alexandria database"}, "values": {"unscreened_plasma_energy_of_free_electrons_eV": 7.35, "least_unscreened_plasma_energy_over_polarisations_eV": 7.23, "polarisation_of_plasmon_and_onset": "none, as they are those of the mean ε", "lowest_plasmon_eV": 8.82, "interband_onset_eV": null, "reflectance_percent": {"450 nm": 82, "550 nm": 81, "633 nm": 85, "650 nm": 86}, "permittivity_at_633_nm": {"ε1": -23, "ε2": 11}, "interband_ε2": {"0.5 eV": 126, "0.75 eV": 62, "1 eV": 43, "1.25 eV": 26, "1.5 eV": 16, "2 eV": 10, "3 eV": 3.7, "5 eV": 2.9}, "plasmonic_quality_−ε1/ε2_at_633_nm": 2.1, "colour_CIELAB": {"L*": 92, "a*": 3, "b*": 0, "C*": 3}, "sunlight_absorbed_by_an_opaque_piece_percent": 14, "daylight_through_a_10_nm_film_percent": 26, "width_of_hyperbolic_range_eV": 0.0, "absorption_of_a_small_sphere_in_water_um2_per_um3": {"400 to 700 nm": 11, "700 to 1350 nm": 1.3}, "mean_interband_ε2_from_800_to_2500_nm": 46}, "ground_state": {"method": "r²SCAN", "program": "dft", "energy_above_hull_meV_per_atom": 93, "magnetic_order": "none"}, "notes_on_the_results": {"notes": ["The free electrons' plasma energy is 7.35 eV (7.2 across c and 7.6 along c). With the transitions between bands, the lowest plasmon lies at 8.82 eV, where the mean ε₁ rises through zero and ε₂, with the free electrons' part, is 1.5.", "The mean ε₂ of the transitions between bands is already over 1 at 0.3 eV, the lowest energy that is looked at, so no onset is given. A clear window, in which it stays under 1 just above the plasmon, is looked for only where the plasmon lies under 5 eV.", "At 633 nm, depending on the polarisation, it reflects 84% across c and 87% along c, a contrast of 3 points.", "Between 0.5 and 5 eV, a small sphere of it in water absorbs with its most prominent peak at 4.36 eV, where its cross-section for each volume is 171 μm² per μm³ and ε is −3.2 + 2.6i for the polarisation that absorbs most. The sphere's plasmon needs ε₁ near −3.5 and a small ε₂."]}, "run_times": {"this_property": ["r²SCAN single point with independent-particle optics (10 atoms, 350 k-points, 175-point k-mesh for the optics, 119 bands, k·p interpolation between the k-points): 1.8 min on 4 vCPUs (Intel Xeon)."]}}